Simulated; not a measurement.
{"formula": "YGe2TaO8", "space_group": "I-4m2", "property": "spin–orbit splittings at the band edges", "method": {"name": "r²SCAN with spin–orbit coupling", "program": "dft", "known_error": "In our tests on 11 semiconductors with no atom heavier than tellurium, r²SCAN's split-off energies were typically 5% under the measured ones (in Carrier and Wei, arXiv:cond-mat/0403409), while its gaps are usually too narrow, and its spin splittings have had only one test against measurement (Sakano et al., arXiv:1205.3005)."}, "notes": ["The bands, and so the gap, were made self-consistent with spin–orbit coupling, with no atom moved.", "Coordinates of k are in the reciprocal axes of the conventional cell.", "The remaining notes are on the crystal's structure and ground state.", "In a wide-gap oxide of Ti, V, Nb, Ta, Mo or W, the gap in r²SCAN is typically 0 to 15% below the measured edge of absorption, by our tests."], "values": {"r²SCAN_gap_without_the_coupling_eV": 4.15, "r²SCAN_gap_with_the_coupling_eV": 4.12, "valence_top_at": "near k = (0, 0, 0.25)", "conduction_bottom_at": "near k = (0.46, 0.46, 0)", "valence_spin_splitting_meV": 0, "conduction_spin_splitting_meV": 17, "conduction_spin_splitting_coefficient_α_eV_Å": 0.22}, "structure": {"cell": {"a": 6.77, "c": 6.211}, "sites": [["Y", "2a", 0, 0, 0], ["Ge", "2b", 0, 0, 0.5], ["Ge", "2c", 0, 0.5, 0.25], ["Ta", "2d", 0, 0.5, 0.75], ["O", "8i", 0.1994, 0, 0.3196], ["O", "8i", 0.3245, 0, 0.9551]], "relaxed_in": "r²SCAN", "starting_structure": "a calculated one from the Alexandria database"}, "ground_state": {"method": "r²SCAN", "program": "dft", "energy_above_hull_meV_per_atom": 100, "magnetic_order": "none"}, "notes_on_the_results": {"notes": ["Without the coupling, neither edge is a threefold level that lies clear of the other bands, so no split-off energy is given.", "Spins at the valence edge: the band's two branches lie within 1 meV of each other. The edge is a valley away from the k-points at which time reversal makes them meet, so it has no linear coefficient.", "Spins at the conduction edge: the band's two branches lie 17 meV apart. The edge lies 0.055 Å⁻¹ from the zone-boundary point k = (0.5, 0.5, 0), where time reversal makes them meet, and 5.8 meV lower than the band there. Near that point they part by 2αk, with a linear coefficient α of 0.22 eV Å along [1 −1 0], 0.16 along [1 1 0], and next to nothing at right angles to both. The spins point towards the point or away from it, in a radial pattern. Their component along any one axis makes up at most 64% of their squared length, with each direction of k weighted by its splitting squared. The points that are equivalent to it, or nearly, have other axes, and over them all the share is 49%. Rashba's pattern makes up 0% of the spins' squared length, with the same weights."]}, "run_times": {"this_property": ["r²SCAN+SOC single point with band energies (12 atoms, 4×4×4 k-mesh, with a search for the band edges over many further k-points): 14 s on 16 vCPUs (AMD EPYC)."]}}